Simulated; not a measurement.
{"formula": "AgAu7", "space_group": "Fm-3m", "property": "Mössbauer parameters", "of": {"nucleus": "197Au"}, "method": {"name": "r²SCAN", "program": "dft", "known_error": "Those of linear gold(I) were 11 to 38% too small, and those of square-planar gold(III) up to 1.9 mm/s off, most of all where the measured one is near zero."}, "notes": ["Spin–orbit coupling is left out, which can move the gradients at and beside Au. In our tests it moved some heavy elements' by next to nothing, and Bi's in Bi₂Se₃ by over half."], "caution": "Some of these results are doubtful; see the notes after them.", "structure": {"cell": {"a": 8.241}, "sites": [["Ag", "4a", 0, 0, 0], ["Au", "4b", 0.5, 0.5, 0.5], ["Au", "24d", 0, 0.25, 0.25]], "relaxed_in": "r²SCAN", "starting_structure": "a calculated one from the Open Quantum Materials Database"}, "values": {"sites": {"Au1": {"isomer_shift_mm_per_s": null, "quadrupole_splitting_mm_per_s": 0}, "Au2": {"isomer_shift_mm_per_s": null, "quadrupole_splitting_mm_per_s": 0.48, "Vzz_1e21_V_per_m2": 4.56, "asymmetry": 0.07, "Vzz_axis": "along ⟨110⟩ (towards a neighbouring Ag)"}}}, "ground_state": {"method": "r²SCAN", "program": "dft", "energy_above_hull_meV_per_atom": 1, "magnetic_order": "none"}, "notes_on_the_results": {"notes": ["The parameters are for atoms at rest. Velocities are for the γ ray of 77.3 keV. The splitting has the sign of eQVzz, for the ground level's tabulated quadrupole moment Q of +547 mb (Stone, IAEA, INDC(NDS)-0833, 2021). A site's number counts its element's sites in the structure's order.", "At Au1 the isomer shift comes out as −1.05 mm/s.", "At Au2 the isomer shift comes out as −0.55 mm/s.", "At Au2, a coarser mesh of k-points changes the quadrupole splitting by 0.03 mm/s.", "By Löwdin's projections in the DFT code, Au1's d orbitals hold 9.77 electrons; Au2's d orbitals hold 9.78 electrons, and dxy + dx²−y² − (dxz + dyz)/2 − dz² is −0.01, with z along the axis of Vzz. These counts move charge from anions to cations, so they compare only between sites with like neighbours, and to about 0.03 electron. A positive imbalance makes Vzz more positive, but uneven p orbitals, which aren't counted, often outweigh it.", "The isomer shift is against a source in Pt, from the density at the nucleus by a straight line that is fitted to the measured shifts of 12 sites. It misses those by nearly a fifth of their range, so the shift isn't given as a value."]}, "run_times": {"this_property": ["r²SCAN single point with electric field gradients (8 atoms, 14×14×14 k-mesh): 28 s on 4 vCPUs (Intel Xeon).", "r²SCAN single point with electric field gradients on a coarser k-mesh as a check (8 atoms, 11×11×11 k-mesh): 12 s on 4 vCPUs (Intel Xeon).", "r²SCAN single point (8 atoms, 9×9×9 k-mesh): 10 s on 4 vCPUs (AMD EPYC).", "Together these used 3.3 vCPU-minutes."]}}